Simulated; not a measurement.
{"formula": "EuHg", "space_group": "Pm-3m", "property": "magnetic ordering temperature, exchange couplings and magnons", "method": {"name": "r²SCAN+U (U = 5.4 eV on Eu) linear response, with a classical Monte Carlo", "program": "The DFT code and UppASD 6.0.2"}, "notes": ["The spins are turned slightly, with all the electrons free to relax, and the energy is mapped on E = −Σ J e·e over pairs of unit vectors, so a positive J favours parallel spins.", "The Curie–Weiss temperature is much rougher than an ordering temperature, and can have the wrong sign where couplings compete.", "A coupling's neighbours are the number of such pairs that an atom of its first site has, on average.", "The values leave out spin–orbit coupling.", "The remaining notes are on the crystal's structure and ground state.", "r²SCAN puts Eu's filled 4f levels too high, which narrows the gap of a compound of divalent Eu or closes it, and its volume can be 5% too small.", "r²SCAN can choose the wrong magnetic order in a metal."], "caution": "Some of these results are doubtful; see the notes after them.", "values": {"neel_temperature_K": 150, "mean_field_temperature_K": 175, "curie_weiss_temperature_K": -28, "model_keeps_the_order": true, "magnon_bandwidth_meV": 19, "fastest_magnon_speed_km_per_s": 6.4, "slowest_magnon_speed_km_per_s": 4.2, "mean_spins_with_what_they_induce_μB": {"Eu": 7.31}, "chief_couplings": [{"pair": "Eu–Eu", "distance_Å": 3.86, "neighbours": 6, "spins": "67% opposed", "J_meV": -1.39}, {"pair": "Eu–Eu", "distance_Å": 5.46, "neighbours": 12, "spins": "67% opposed", "J_meV": -1.07}, {"pair": "Eu–Eu", "distance_Å": 6.68, "neighbours": 8, "spins": "parallel", "J_meV": 3.06}, {"pair": "Eu–Eu", "distance_Å": 7.72, "neighbours": 2, "spins": "parallel", "J_meV": 1.05}, {"pair": "Eu–Eu", "distance_Å": 7.72, "neighbours": 4, "spins": "parallel", "J_meV": 0.78}, {"pair": "Eu–Eu", "distance_Å": 9.45, "neighbours": 24, "spins": "67% opposed", "J_meV": -0.48}, {"pair": "Eu–Eu", "distance_Å": 11.58, "neighbours": 6, "spins": "67% opposed", "J_meV": -0.48}, {"pair": "Eu–Eu", "distance_Å": 11.58, "neighbours": 24, "spins": "67% opposed", "J_meV": -0.05}]}, "measured": ["Measured: Curie-Weiss temperature 11 K (CsCl type)."], "structure": {"cell": {"a": 3.859}, "sites": [["Eu", "1a", 0, 0, 0], ["Hg", "1b", 0.5, 0.5, 0.5]], "relaxed_in": "r²SCAN", "starting_structure": "a measured one from the Crystallography Open Database"}, "ground_state": {"method": "r²SCAN", "program": "dft", "energy_above_hull_meV_per_atom": 0, "magnetic_order": "antiferromagnetic"}, "notes_on_the_results": {"notes": ["Europium's couplings are weak, so they can be sensitive to the PAW data, to the U, and to the orbitals on which that acts, which here are orthogonalised pseudo-atomic ones.", "In this calculation it is a metal.", "All of one atom's couplings add up to: Eu +44.7 meV. In such a sum each counts as positive where it favours this order. The model fades them out between 12 and 24 Å, and each sum is of the faded ones, though the chief couplings are given whole. In the model, parallel spins lie 26 meV per spin above this order, with the structure held.", "In the model this order is stable against every small turn, so no spiral, canting or other order lies lower.", "The magnons are from linear spin-wave theory without anisotropy. The higher magnons would be broadened by the electrons' spin flips.", "The response is on a k-mesh of 1,053 points, with a smearing of 0.1 eV.", "A metal's distant couplings converge slowly. In our test on 142 metals of up to 16 atoms, by the force theorem, a k-mesh 1.5 times as fine, with the couplings faded out by 36 Å, changed the mean-field temperature by a median 1%. It changed those stiffnesses and magnon speeds that we would give as values by a median 3%, and one in ten by over 14%, and it reversed the order's stability against small turns in 9 of the metals.", "The remaining notes are on the crystal's structure and ground state.", "In its magnetic order, a distortion strains the crystal by up to 1.2%, which is averaged out in the structure that is given."]}, "run_times": {"this_property": ["r²SCAN+U single point (4 atoms, 175 k-points, spin-polarised, light settings): 5 s on 4 vCPUs (AMD EPYC).", "r²SCAN+U single point with exchange couplings (4 atoms, 1,053 k-points, spin-polarised): 6.2 min on 8 vCPUs (Intel Xeon).", "UppASD, classical Heisenberg Monte Carlo temperature scan with the model's ground state and spin waves (2 spins and 1,020 couplings per cell, supercells of some thousands of spins): 8.3 min on 2 vCPUs (AMD EPYC).", "Together these used 66 vCPU-minutes."]}}